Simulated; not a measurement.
{"formula": "Ca4PdO6", "space_group": "R-3c", "property": "lattice thermal conductivity", "of": {"temperature_K": 300}, "method": {"name": "the phonons' Boltzmann equation with three-phonon, four-phonon and isotope scattering, and wave-like tunnelling between branches, on forces from r²SCAN", "program": "The DFT code, phono3py 4.13 and FourPhonon 1.3, with our own scripts for the force constants", "known_error": "In our test of r²SCAN near 300 K on 44 crystals that are bonded in three dimensions, it lay typically 13% above single crystals' measured values and 50% above polycrystals', and one in ten was off by a factor of 2."}, "notes": ["The crystal is taken as perfectly ordered, and any mixing of its elements on one kind of site, as in a solid solution, would usually lower the conductivity, and greatly if their masses differ widely.", "The conductivity is a mean over directions, for the perfect lattice as it is at 0 K, whether or not that survives to this temperature.", "The force constants were fitted to the forces in 64 randomly displaced supercells, with Born charges found by perturbation theory with r²SCAN.", "The strongest bonds set the cubic forces' share, which says little of a loosely held atom.", "The carriers' medians are weighted by the heat that each mode carries, and that of the free path needn't be the product of the other two. These medians follow whichever modes still carry the heat, so more scattering can raise them.", "Branches are counted from the lowest at each wavevector.", "The phonons' mesh has 375 wavevectors, and a listed mode's share of the heat is that of all its equivalent wavevectors together. The modes nearest Γ also stand for the longer waves that the mesh misses, so their shares, and those of the lowest frequencies, depend on the mesh.", "Tunnelling between branches is in the conductivity, and is left out of the shares of the heat and of the medians.", "The grains' walls are taken to scatter every phonon. The values by axis within one grain have the bulk crystal's tunnelling.", "An element's sites are numbered in the order in which the structure lists them.", "Wavevectors q are in the reciprocal axes of the conventional cell.", "The remaining notes are on the crystal's structure and ground state.", "In our tests on compounds of Rh, Ir, Pd, Pt or Au with oxygen or a halogen, the gap in r²SCAN was typically 30 to 50% narrower than HSE06's, which may itself be too wide."], "values": {"conductivity_W_per_m_K": 4.1, "conductivity_by_axis_W_per_m_K": {"a": 3.4, "b": 3.4, "c": 5.4}, "isotopically_pure_conductivity_W_per_m_K": 4.1, "conductivity_in_100_nm_grains_W_per_m_K": 3.4, "conductivity_by_axis_within_one_100_nm_grain_W_per_m_K": {"a": 2.9, "b": 2.9, "c": 4.4}, "frequency_below_which_heat_is_carried_in_100_nm_grains_cm-1": {"50%": 97, "90%": 288}, "percent_of_heat_by_the_lowest_three_branches_in_100_nm_grains": 60, "lattice_thermal_diffusivity_mm2_per_s": 1.5, "isochoric_heat_capacity_MJ_per_m3_K": 2.66, "heat_carriers": {"median_free_path_nm": 13, "median_speed_km_per_s": 3.5, "median_lifetime_ps": 3.4, "percent_of_heat_capacity_that_carries_half_the_heat": 1.1}, "frequency_below_which_heat_is_carried_cm-1": {"50%": 85, "90%": 264}, "percent_of_heat_by_frequency_cm-1": {"0 to 50": 22, "50 to 100": 38, "100 to 150": 19, "150 to 200": 7, "200 to 250": 4, "250 to 300": 4, "300 to 350": 3, "over 350": 5}, "percent_of_heat_by_branch": {"1": 19, "2": 23, "3": 25, "4": 5, "5": 4, "6": 2, "7 to 66": 22}, "modes_that_carry_the_most_heat": [{"branch": 3, "at": "q = (1/5, 0, 0)", "equivalent_wavevectors": 6, "frequency_cm-1": 53, "speed_km_per_s": 6.3, "lifetime_ps": 9.5, "percent_of_heat": 5.0}, {"branch": 3, "at": "q = (0, 0, 1/5)", "equivalent_wavevectors": 2, "frequency_cm-1": 45, "speed_km_per_s": 7.5, "lifetime_ps": 25, "percent_of_heat": 4.5}, {"branch": 1, "at": "q = (1/5, 0, 0)", "equivalent_wavevectors": 6, "frequency_cm-1": 27, "speed_km_per_s": 3.4, "lifetime_ps": 21, "percent_of_heat": 3.3}, {"branch": 3, "at": "q = (0, 1/5, 1/5)", "equivalent_wavevectors": 6, "frequency_cm-1": 67, "speed_km_per_s": 6.6, "lifetime_ps": 6.5, "percent_of_heat": 3.0}, {"branch": 2, "at": "q = (1/5, 0, 0)", "equivalent_wavevectors": 6, "frequency_cm-1": 33, "speed_km_per_s": 4.0, "lifetime_ps": 14, "percent_of_heat": 2.9}, {"branch": 3, "at": "q = (1/5, 0, 1/5)", "equivalent_wavevectors": 6, "frequency_cm-1": 72, "speed_km_per_s": 6.6, "lifetime_ps": 5.9, "percent_of_heat": 2.7}, {"branch": 2, "at": "q = (1/5, 0, 1/5)", "equivalent_wavevectors": 6, "frequency_cm-1": 39, "speed_km_per_s": 3.8, "lifetime_ps": 15, "percent_of_heat": 2.4}, {"branch": 2, "at": "q = (0, 1/5, 1/5)", "equivalent_wavevectors": 6, "frequency_cm-1": 40, "speed_km_per_s": 4.0, "lifetime_ps": 14, "percent_of_heat": 2.4}], "heat_capacity_weighted_anharmonic_linewidth_percent_of_frequency": 2.1, "cubic_forces_at_classical_thermal_displacements_percent_of_harmonic": 15, "four_phonon_percent_of_heat_carrying_phonons_scattering": 10, "tunnelling_percent_of_conductivity": 14}, "structure": {"cell": {"a": 9.28, "c": 11.182}, "sites": [["Ca", "6a", 0, 0, 0.25], ["Ca", "18e", 0.3662, 0, 0.25], ["Pd", "6b", 0, 0, 0], ["O", "36f", 0.0331, 0.1917, 0.3957]], "relaxed_in": "r²SCAN", "starting_structure": "a calculated one from the Materials Project"}, "ground_state": {"method": "r²SCAN", "program": "dft", "energy_above_hull_meV_per_atom": 0, "magnetic_order": "none"}, "notes_on_the_results": {"notes": ["The conductivity would be 10% higher without four-phonon scattering, and unchanged in the relaxation-time approximation.", "Our own correction for the longest sound waves, which phono3py's mesh samples poorly, gives 11% of the conductivity.", "Tunnelling isn't calculated again for the mean values without four-phonon scattering, with one isotope of each element and in grains, but is held at 0.57 W/(m K).", "By the fitted force constants, the lowest optical mode at Γ is 114 cm⁻¹, moving the atoms mostly perpendicular to c, with 70% of its kinetic energy on Ca (44% on Ca1 and 26% on Ca2) and 30% on O; and the lowest mode of the waves that double the cell, at q = (1/2, 0, 1/2), is 78 cm⁻¹, moving the atoms mostly perpendicular to c, with 51% of its kinetic energy on Ca (32% on Ca2 and 18% on Ca1), 29% on O and 20% on Pd.", "A separate calculation of its harmonic spectrum, by frozen waves, found no imaginary mode at its own wavevectors."]}, "run_times": {"this_property": ["Drawing of randomly displaced supercells: 2 s on 4 vCPUs (AMD EPYC).", "r²SCAN single point, 62 runs: from 12 s (88 atoms, 4 k-points) to 41 s (110 atoms, 2×2×2 k-mesh) on 16 vCPUs (AMD EPYC), summing to 19 min.", "r²SCAN single point, 6 runs (66 atoms, 4 k-points): 20 to 23 s each on 4 vCPUs (AMD EPYC), summing to 2.2 min.", "r²SCAN DFPT permittivity and Born charges with their ground state (22 atoms, 54 k-points, further k-points of its own for the field's response): 17 s on 16 vCPUs (AMD EPYC).", "phono3py and FourPhonon, phonon Boltzmann transport with three-phonon scattering and randomly sampled four-phonon processes, after a fit of force constants to given forces (22 atoms, 375 three-phonon q-points): 5.3 min on 16 vCPUs (AMD EPYC).", "Together these used 6.8 vCPU-hours."]}}